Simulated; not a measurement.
{"formula": "Ga4V2O9", "space_group": "P-3c1", "property": "effective masses", "method": {"name": "r²SCAN+U without spin–orbit coupling or phonons, as the bare bands' conductivity masses, averaged over each edge's carriers at 300 K", "program": "The DFT code and BoltzTraP2 26.3.1"}, "notes": ["A carrier's mass is the harmonic mean over directions.", "The distance to the next band is the least at one k-point, among the states within 0.1 eV of the edge.", "The masses are averaged over magnetic domains.", "The moments are held in their order, which a real crystal may have lost at 300 K. Another order, even of nearly the same energy, can halve or double a heavy mass.", "These masses can depend strongly on the U, and with the same U two codes differed by a quarter in one of our tests. Real carriers in such a crystal may hop as small polarons, which are left out.", "The remaining notes are on the crystal's structure and ground state.", "In our tests on oxides, the gap in r²SCAN with a U missed measured ones by 0.5 eV on average, and was about as often too wide as too narrow.", "r²SCAN+U can choose the wrong magnetic order, or give one to a crystal that really has none."], "caution": "Some of these results are doubtful; see the notes after them.", "structure": {"cell": {"a": 5.019, "c": 13.554}, "sites": [["Ga", "4d", "1/3", "2/3", 0.0218], ["Ga", "4d", "1/3", "2/3", 0.3132], ["V", "4c", 0, 0, 0.146], ["O", "6f", 0.3072, 0, 0.25], ["O", "12g", 0.0292, 0.3674, 0.9174]], "relaxed_in": "r²SCAN+U (U = 1 eV on V)", "starting_structure": "a calculated one from the Alexandria database"}, "values": {"electron_mass_mₑ": 2.9, "electron_masses_by_direction_mₑ": {"in the ab plane": 3.2, "along c": 2.3}, "electron_density_of_states_mass_mₑ": 2.5, "effective_density_of_conduction_states_at_300_K_per_cm3": 9.7e+19, "distance_to_the_next_conduction_band_of_its_spin_eV": 0.0, "hole_mass_mₑ": 4.2, "hole_masses_by_direction_mₑ": {"in the ab plane": 3.9, "along c": 4.8}, "hole_density_of_states_mass_mₑ": 5.9, "effective_density_of_valence_states_at_300_K_per_cm3": 3.6e+20, "distance_to_the_next_valence_band_of_its_spin_eV": 0.0}, "ground_state": {"method": "r²SCAN+U", "program": "dft", "energy_above_hull_meV_per_atom": 41, "magnetic_order": "antiferromagnetic"}, "notes_on_the_results": {"notes": ["The gap of these bands, 1.03 eV, is well under HSE06's, 2.50, but HSE06 can overstate the gaps of such compounds, so either may be the nearer.", "The magnetic cell is twice as large as the crystal's primitive cell. That folds the bands, so the next band can be the same one, brought from another wavevector."], "on_the_method": {"known_error": "We have no test on magnets or on bands as narrow as its holes', whose masses depend strongly on the functional and the U, and whose real carriers often hop as small polarons."}}, "run_times": {"this_property": ["r²SCAN+U single point with band energies, 9 runs (60 atoms, 72 k-points, spin-polarised): from 61 s (bands at 1 k-point) to 4.2 min (bands at 154 k-points) on 16 vCPUs (AMD EPYC), summing to 26 min.", "BoltzTraP2, band interpolation and Boltzmann transport (60 atoms, 20 bands, 389 irreducible k-points): 18 s on 4 vCPUs (Intel Xeon).", "Together these used 7.0 vCPU-hours."]}}